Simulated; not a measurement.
{"formula": "BaHfTe3", "space_group": "Pnma", "property": "band gap under pressure", "method": {"name": "r²SCAN+rVV10, from cells of slightly less and more volume with the shape and atoms relaxed, at 0 K", "program": "dft", "known_error": "In our tests of r²SCAN on nine mostly stiff crystals without moments, the gap's dE/d ln V was on average 1.0 eV from the measured one and its dE/dP 7 meV per GPa, though a soft crystal's error per GPa can be many times that."}, "notes": ["The remaining notes are on the crystal's structure and ground state.", "The ground state's band edges weren't searched for again with spin–orbit coupling, so its gap with that may be too wide. The ground state's two gaps alone don't show whether spin–orbit coupling has inverted the bands."], "caution": "Some of these results are doubtful; see the notes after them.", "structure": {"cell": {"a": 9.7, "b": 4.279, "c": 16.023}, "sites": [["Ba", "4c", 0.0666, 0.25, 0.1743], ["Hf", "4c", 0.3377, 0.25, 0.9425], ["Te", "4c", 0.2129, 0.25, 0.7855], ["Te", "4c", 0.3356, 0.25, 0.5053], ["Te", "4c", 0.4726, 0.25, 0.1069]], "relaxed_in": "r²SCAN+rVV10", "starting_structure": "a calculated one from the Alexandria database"}, "values": {"gap_slope_with_pressure_meV_per_GPa": null, "gap_slope_with_log_volume_eV": null, "least_direct_gap_slope_with_log_volume_eV": null, "hydrostatic_bulk_modulus_GPa": 38.7}, "ground_state": {"method": "r²SCAN+rVV10", "program": "dft", "energy_above_hull_meV_per_atom": 0, "band_gap_eV": 0.17, "band_gap_with_spin_orbit_eV": 0.1, "magnetic_order": "none"}, "notes_on_the_results": {"notes": ["With 1% less and more volume (steps of 0.01 in ln V), and the shape and atoms relaxed, the pressure changes by +0.40 and −0.38 GPa, which is a bulk modulus of 38.7 GPa. Each 1% of volume changes a by 0.52%, b by 0.24% and c by 0.24%.", "The r²SCAN+rVV10 gap changes by +8 meV when squeezed and by −2 meV when stretched. Those make no single slope. The squeezed side alone gives a dE/d ln V of −0.84 eV and the stretched side −0.23, and neither counts as a result.", "The least direct gap changes by +20 meV when squeezed and by −14 meV when stretched. Those make no single slope. The squeezed side alone gives a dE/d ln V of −1.98 eV and the stretched side −1.35, and neither counts as a result.", "Spin–orbit coupling may invert the bands, and these values, which leave it out, could then be far off.", "The remaining notes are on the crystal's structure and ground state.", "In r²SCAN+rVV10, a gap as narrow as this crystal's is often half the real one, or less."]}, "run_times": {"this_property": ["r²SCAN+rVV10 relaxation in a fixed cell, 6 runs (20 atoms, 60 k-points): from 17 s (3 steps) to 1.7 min (5 steps) on 16 vCPUs, summing to 4.0 min.", "r²SCAN+rVV10 single point with band energies, 3 runs (20 atoms, 36 k-points): from 21 s (bands at 64 k-points) to 48 s (bands at 63 k-points) on 16 vCPUs, summing to 95 s.", "Together these used 89 vCPU-minutes."]}}